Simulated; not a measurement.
{"formula": "Ta3MoSeS7", "space_group": "R3m", "property": "magnetic ordering temperature, exchange couplings and magnons", "method": {"name": "r²SCAN linear response, with a classical Monte Carlo", "program": "The DFT code and UppASD 6.0.2"}, "notes": ["The spins are turned slightly, with all the electrons free to relax, and the energy is mapped on E = −Σ J e·e over pairs of unit vectors, so a positive J favours parallel spins.", "The model leaves out anisotropy, which can hold a collinear order against a small gain.", "The Curie–Weiss temperature is much rougher than an ordering temperature, and can have the wrong sign where couplings compete.", "A coupling's neighbours are the number of such pairs that an atom of its first site has, on average.", "An element's sites are numbered as they come in the structure.", "The values leave out spin–orbit coupling."], "caution": "Some of these results are doubtful; see the notes after them.", "values": {"curie_temperature_K": null, "mean_field_temperature_K": null, "curie_weiss_temperature_K": 112, "model_keeps_the_order": false, "magnon_bandwidth_meV": null, "mean_spins_with_what_they_induce_μB": {"Ta1": 0.69, "Ta2": 0.69, "Ta3": 0.61}, "chief_couplings": [{"pair": "Ta1–Ta1", "distance_Å": 3.31, "neighbours": 6, "J_meV": 24.3}, {"pair": "Ta1–Ta1", "distance_Å": 5.73, "neighbours": 6, "J_meV": -21.3}, {"pair": "Ta2–Ta2", "distance_Å": 3.31, "neighbours": 6, "J_meV": 24.2}, {"pair": "Ta2–Ta2", "distance_Å": 5.73, "neighbours": 6, "J_meV": -21.3}, {"pair": "Ta3–Ta3", "distance_Å": 3.31, "neighbours": 6, "J_meV": 17.6}, {"pair": "Ta3–Ta3", "distance_Å": 5.73, "neighbours": 6, "J_meV": -20.0}, {"pair": "Ta3–Ta3", "distance_Å": 9.92, "neighbours": 6, "J_meV": 8.0}, {"pair": "Ta2–Ta3", "distance_Å": 7.97, "neighbours": 6, "J_meV": 0.11}, {"pair": "Ta1–Ta2", "distance_Å": 7.97, "neighbours": 6, "J_meV": 0.13}]}, "structure": {"cell": {"a": 3.307, "c": 74.14}, "sites": [["Ta", "3a", 0, 0, 0], ["Ta", "3a", 0, 0, 0.2502], ["Ta", "3a", 0, 0, 0.5005], ["Mo", "3a", 0, 0, 0.7482], ["Se", "3a", 0, 0, 0.4373], ["S", "3a", 0, 0, 0.146], ["S", "3a", 0, 0, 0.1881], ["S", "3a", 0, 0, 0.3947], ["S", "3a", 0, 0, 0.6456], ["S", "3a", 0, 0, 0.6877], ["S", "3a", 0, 0, 0.8958], ["S", "3a", 0, 0, 0.9379]], "relaxed_in": "r²SCAN+rVV10", "starting_structure": "a calculated one, made by putting other elements into a structure from the Materials Project or the Crystallography Open Database and relaxing it with the learned potential PET-OMat"}, "ground_state": {"method": "r²SCAN+rVV10", "program": "dft", "energy_above_hull_meV_per_atom": 6, "magnetic_order": "ferromagnetic", "kind_of_order_is_decided_in_this_method": false}, "notes_on_the_results": {"notes": ["In this calculation it is a metal.", "All of one atom's couplings add up to: Ta1 +35.0, Ta2 +34.4, Ta3 +13.7 meV. The model fades them out between 12 and 24 Å, and each sum is of the faded ones, though the chief couplings are given whole. Couplings that aren't listed change these sums markedly.", "Cooled in UppASD, the model ends in a spiral or canted state, 55 meV per spin below this order. That gain is 79.8% of the cooled state's energy. In that state the Ta1–Ta1 pairs at 5.73 Å that are parallel in this order have a mean cosine of −0.48, and the Ta2–Ta2 pairs at 5.73 Å that are parallel in this order have a mean cosine of −0.48.", "In a classical Monte Carlo (UppASD) the cooled state orders at 270 K, against 519 K in mean field. Since that state isn't the collinear order that was calculated, neither of its temperatures is given as a value. Couplings from small turns may not hold so far from the calculated order, so they suggest only that turning some spins would lower it. In one direction its order has next to no stiffness, since its layers or chains are hardly coupled or since couplings cancel, and a lone layer or chain of such spins never quite orders. So the Monte Carlo's figure is only an estimate: the temperature at which the order spreads across the finite sample that was simulated, or across one of its layers. Whether and where the real crystal orders would depend on its anisotropy and on quantum fluctuations, which are left out.", "The response is on a k-mesh of 484 points, with a smearing of 0.1 eV.", "A metal's distant couplings converge slowly. In our test on 142 metals of up to 16 atoms, by the force theorem, a k-mesh 1.5 times as fine, with the couplings faded out by 36 Å, changed the mean-field temperature by a median 1%. It changed those stiffnesses and magnon speeds that we would give as values by a median 3%, and one in ten by over 14%, and it reversed the order's stability against small turns in 9 of the metals.", "The remaining notes are on the crystal's structure and ground state.", "The crystal's relaxation moved far from the starting structure.", "The magnetic order is undecided, since the lowest states are too close to rank with confidence. DFT often gives a metal weak moments that the real one lacks, so this one's may not be real."]}, "run_times": {"this_property": ["r²SCAN single point (12 atoms, 64 k-points, spin-polarised, light settings): 19 s on 4 vCPUs (AMD EPYC).", "r²SCAN single point with exchange couplings (12 atoms, 484 k-points, spin-polarised): 18 min on 16 vCPUs (Intel Xeon).", "UppASD, classical Heisenberg Monte Carlo temperature scan with the model's ground state (3 spins and 1,097 couplings per cell, supercells of some thousands of spins): 20 min on 2 vCPUs (AMD EPYC).", "Together these used 5.5 vCPU-hours."]}}